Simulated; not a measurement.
{"formula": "SrIrO3", "space_group": "Cmcm", "property": "altermagnetism and spin splitting", "method": {"name": "r²SCAN", "program": "dft", "known_error": "Its classing of a given order agreed with a second analysis for all 137 antiferromagnets in our tests, so it is as sure as the calculated order and structure."}, "notes": ["These values belong to the calculated collinear order, which may well not be the real one, and another order would have others.", "The values leave out spin–orbit coupling.", "The remaining notes are on the crystal's structure and ground state.", "Without a U, r²SCAN can turn an insulating oxide or halide with moments into a metal.", "The magnetic orders were compared without spin–orbit coupling, which is strong on Ir, and can change which is lowest.", "r²SCAN can give a metal moments that are too large, or that the real one lacks, and can choose the wrong order."], "structure": {"cell": {"a": 3.231, "b": 10.178, "c": 7.474}, "sites": [["Sr", "4c", 0, 0.2482, 0.25], ["Ir", "4a", 0, 0, 0], ["O", "4c", 0, 0.934, 0.25], ["O", "8f", 0, 0.3805, 0.5453]], "relaxed_in": "r²SCAN", "starting_structure": "a calculated one from the Open Quantum Materials Database"}, "values": {"is_altermagnet": false, "largest_spin_moment_within_a_sphere_μB": 0.4, "best_other_order_less_best_altermagnet_meV_per_magnetic_atom": -16}, "ground_state": {"method": "r²SCAN", "program": "dft", "energy_above_hull_meV_per_atom": 0, "magnetic_order": "antiferromagnetic"}, "notes_on_the_results": {"notes": ["In the calculated order, spins are parallel out to 3.23 Å, and opposed in half of the Ir–Ir pairs at 3.74 Å and in half at 4.94 Å. The real crystal's pattern can be another.", "It isn't an altermagnet, since a translation takes one spin's atoms to the other's, which makes the two spins' bands the same at every k-point. Of the orders that were searched, the best altermagnet lies 16 meV per Ir higher.", "The remaining notes are on the crystal's structure and ground state.", "Spin–orbit coupling takes the ground state's density of states at the Fermi level from 0.27 to 0.38 per eV per atom."]}}